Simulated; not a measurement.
{"material": "TiN(001) on VB(101) (CrB structure)", "family": "metal films on borides", "design": {"metal": "TiN(001)", "substrate": "VB(101)"}, "interface": "TiN(001) on VB(101) (CrB structure)", "metal_structure": "rock salt", "model": "A clean film on a clean face, at 0 K. It is strained to a common cell with at least six of its atoms to a layer, and never to a smaller one or a multiple of that, even where the two lattices match, so it usually meets the face at many different sites. The work of adhesion is the work to part them, or twice the metal's surface energy if that is less. The contact angle follows from it by the Young–Dupré equation.", "method": "r²SCAN+rVV10 with PAW at 450 eV, in the DFT code. The learned potential PET-MAD searched for the face's reconstruction and the film's placing, and DFT relaxed the lowest that it found, with the ceramic's lower half held and the film's outer layers rigid. There is no dipole correction. The metal's surface energy is for the film's own strain, by r²SCAN+rVV10, with its own PAW datasets and a smooth cutoff centred on 510 eV. The crystal was strained in the plane as the film is, and its planes' spacing was relaxed. A slab of eight such planes, with one cell in the plane and so no room to reconstruct, was relaxed, and counted from that crystal. With no strain that method gives 1.77 J/m², against 1.78 at 450 eV in the DFT code. Each material's crystal, the ceramic's surface energy and an insulator's band edges were calculated once beforehand, and aren't among this design's timed runs. The crystals and edges are from the DFT code, and a surface energy whose method isn't given above is from the DFT code.", "check_against_measurements": {"summary": "The work of adhesion was compared with published wetting, mostly read at second hand (Samsonov 1973, Passerone 2006 and 2007, and others). Nearly all is of liquid drops, whose works were divided by 0.78, the median ratio of the liquids' measured tensions to the calculated surface energies. On 18 pairs, changes were 1.21 J/m² off, against 1.36 for predicting none. All 18 were calculated to wet fully, though 13 were measured at over 90°, perhaps on oxidised faces. Each value is then twice the metal's surface energy, whatever the substrate. With one disputed pair, Cu on TiB₂, the method is no better than predicting no change. The height is unchecked. Those pairs are all on TiB₂, ZrB₂ and HfB₂, so the other borides are unchecked, as are films of Sb, Bi and compounds.", "properties": {"work of adhesion": {"bar": "missed, with an error in a change of 1.21 J/m² where at most 0.45 was allowed, and 55% of signs right where 80% were needed", "least_change_taken_as_resolved": "1.3 J/m²"}}}, "warnings": ["The film is perfectly ordered, and none of its elements is let gather at a face. Its contact angle is only formal."], "caution": "Some of these results are doubtful; see the notes after them.", "work_of_adhesion_J_per_m2": 3.21, "work_to_part_J_per_m2": 3.31, "work_to_part_before_sides_relax_J_per_m2": 3.97, "work_to_part_by_PET_MAD_J_per_m2": 2.46, "given_back_as_sides_relax_J_per_m2": {"film": 0.52, "ceramic": 0.14}, "contact_angle_degrees": 0, "metal_surface_energy_J_per_m2": 1.6, "ceramic_surface_energy_mean_of_both_faces_J_per_m2": 3.91, "first_layer_above_highest_ceramic_atom_angstrom": 2.05, "first_layer_to_nearest_ceramic_atom": {"N–V": {"least_angstrom": 2.06, "mean_angstrom": 2.74, "film_atoms": 4, "film_atoms_near_the_least": 2, "near_means_within_angstrom": 0.35}, "N–B": {"least_angstrom": 2.8, "mean_angstrom": 2.94, "film_atoms": 4, "film_atoms_near_the_least": 4, "near_means_within_angstrom": 0.35}, "Ti–V": {"least_angstrom": 2.78, "mean_angstrom": 2.86, "film_atoms": 4, "film_atoms_near_the_least": 4, "near_means_within_angstrom": 0.35}, "Ti–B": {"least_angstrom": 2.22, "mean_angstrom": 2.69, "film_atoms": 4, "film_atoms_near_the_least": 2, "near_means_within_angstrom": 0.35}}, "in_the_top_angstrom_of_a_cell_of_the_bare_face": "4 B and 2 V", "area_angstrom2": 33.8, "film_principal_strains": [0.0008, -0.0541], "angle_as_laid_between_film_shortest_in_plane_bond_and_face_shortest_repeat_degrees": 0.0, "k_mesh": [6, 3, 1], "crystals": ["VB is indexed in Cmcm, with a = 3.025 Å, b = 7.993 Å, c = 2.954 Å, as DFT relaxed it. It started from the Crystallography Open Database's entry 2107291, which PET-MAD relaxed first."], "structure_relaxed_by_PET_MAD": {"cell_angstrom": [[4.228, 0.0, 0.0], [0.0, 7.993, 0.0], [0.0, 0.0, 26.904]], "elements": ["V", "V", "B", "B", "V", "V", "B", "B", "V", "V", "B", "B", "V", "V", "B", "B", "V", "B", "V", "B", "V", "V", "B", "B", "V", "V", "B", "B", "V", "V", "B", "B", "Ti", "Ti", "Ti", "Ti", "N", "N", "N", "N", "Ti", "Ti", "Ti", "Ti", "N", "N", "N", "N", "Ti", "Ti", "Ti", "Ti", "N", "N", "N", "N", "Ti", "Ti", "Ti", "Ti", "N", "N", "N", "N"], "positions_angstrom": [[0.553, 5.207, 5.536], [2.667, 6.782, 5.536], [0.595, 7.44, 5.5], [2.708, 4.549, 5.5], [1.637, 1.156, 6.544], [3.752, 2.84, 6.545], [1.644, 3.463, 6.384], [3.758, 0.533, 6.384], [2.731, 5.187, 7.592], [0.617, 6.803, 7.592], [2.738, 7.508, 7.57], [0.624, 4.482, 7.57], [3.812, 1.181, 8.627], [1.698, 2.816, 8.627], [3.812, 3.495, 8.627], [1.698, 0.502, 8.627], [0.67, 5.176, 9.716], [0.67, 7.491, 9.706], [2.785, 6.814, 9.716], [2.785, 4.5, 9.707], [1.752, 1.19, 10.741], [3.866, 2.808, 10.742], [1.747, 3.505, 10.763], [3.86, 0.493, 10.762], [2.83, 5.176, 11.787], [0.717, 6.817, 11.786], [2.835, 7.48, 11.9], [0.721, 4.512, 11.9], [3.915, 1.146, 12.911], [1.802, 2.852, 12.911], [3.899, 3.412, 12.746], [1.786, 0.588, 12.746], [3.904, 3.035, 14.979], [6.018, 0.961, 14.979], [3.89, 6.96, 14.968], [6.004, 5.028, 14.968], [3.904, 0.993, 14.973], [6.022, 6.973, 15.068], [3.907, 5.016, 15.068], [6.017, 3.002, 14.975], [6.016, 2.994, 17.138], [3.902, 1.003, 17.138], [6.018, 6.988, 17.163], [3.903, 5.001, 17.164], [3.904, 3.0, 17.13], [6.018, 0.996, 17.13], [3.906, 7.0, 17.103], [6.02, 4.99, 17.103], [3.907, 2.998, 19.292], [6.021, 1.0, 19.292], [3.907, 6.995, 19.292], [6.021, 4.996, 19.292], [3.907, 1.0, 19.292], [6.021, 6.995, 19.292], [3.907, 4.996, 19.292], [6.021, 2.998, 19.292], [6.021, 2.998, 21.404], [3.907, 1.0, 21.404], [6.021, 6.995, 21.404], [3.907, 4.996, 21.404], [3.907, 2.998, 21.404], [6.021, 1.0, 21.404], [3.907, 6.995, 21.404], [6.021, 4.996, 21.404]]}, "structure_relaxed_by_DFT": {"cell_angstrom": [[4.228, 0.0, 0.0], [0.0, 7.993, 0.0], [0.0, 0.0, 26.904]], "elements": ["V", "V", "B", "B", "V", "V", "B", "B", "V", "V", "B", "B", "V", "V", "B", "B", "V", "B", "V", "B", "V", "V", "B", "B", "V", "V", "B", "B", "V", "V", "B", "B", "Ti", "Ti", "Ti", "Ti", "N", "N", "N", "N", "Ti", "Ti", "Ti", "Ti", "N", "N", "N", "N", "Ti", "Ti", "Ti", "Ti", "N", "N", "N", "N", "Ti", "Ti", "Ti", "Ti", "N", "N", "N", "N"], "positions_angstrom": [[0.553, 5.207, 5.536], [2.667, 6.782, 5.536], [0.595, 7.44, 5.5], [2.708, 4.549, 5.5], [1.637, 1.156, 6.544], [3.752, 2.84, 6.545], [1.644, 3.463, 6.384], [3.758, 0.533, 6.384], [2.731, 5.187, 7.592], [0.617, 6.803, 7.592], [2.738, 7.508, 7.57], [0.624, 4.482, 7.57], [3.812, 1.181, 8.627], [1.698, 2.816, 8.627], [3.812, 3.495, 8.627], [1.698, 0.502, 8.627], [0.669, 5.175, 9.708], [0.671, 7.497, 9.699], [2.784, 6.815, 9.709], [2.785, 4.493, 9.699], [1.75, 1.196, 10.725], [3.864, 2.801, 10.725], [1.743, 3.512, 10.753], [3.858, 0.485, 10.753], [2.832, 5.169, 11.773], [0.718, 6.822, 11.774], [2.844, 7.438, 11.93], [0.729, 4.553, 11.93], [3.91, 1.146, 12.89], [1.796, 2.852, 12.89], [3.901, 3.416, 12.734], [1.787, 0.582, 12.734], [3.894, 3.042, 14.92], [6.008, 0.957, 14.92], [3.876, 6.964, 14.877], [5.99, 5.029, 14.878], [3.898, 1.005, 14.942], [6.015, 6.969, 15.023], [3.9, 5.024, 15.023], [6.012, 2.995, 14.942], [6.007, 2.996, 17.046], [3.893, 1.003, 17.046], [6.008, 6.994, 17.097], [3.894, 4.999, 17.096], [3.893, 3.002, 17.087], [6.008, 0.998, 17.087], [3.895, 6.998, 17.053], [6.009, 4.995, 17.053], [3.895, 2.999, 19.248], [6.009, 1.0, 19.248], [3.895, 6.996, 19.248], [6.009, 4.997, 19.248], [3.895, 1.0, 19.248], [6.009, 6.996, 19.248], [3.895, 4.997, 19.248], [6.009, 2.999, 19.248], [6.009, 2.999, 21.361], [3.895, 1.0, 21.361], [6.009, 6.996, 21.361], [3.895, 4.997, 21.361], [3.895, 2.999, 21.361], [6.009, 1.0, 21.361], [3.895, 6.996, 21.361], [6.009, 4.997, 21.361]]}, "work_of_adhesion_is_capped": "The calculated work to part is larger than the metal's own work of cohesion, so the work of adhesion is the latter. The work to part is the interface's, and a margin of under about 0.1 J/m² doesn't settle which would break first.", "notes_on_the_results": {"warnings": ["To fit the cell, the film's area is reduced by over 5%. The metal's surface energy is that strained film's. The comparison with measurements used unstrained ones, so it doesn't test this one.", "The work to part, the contact angle and any cap on the work of adhesion are the strained film's too. A thick film or a drop would shed the strain, and its values would need a less strained cell."]}, "run_times": ["search of a film's placings with PET-MAD (64 atoms): 44 s on 16 vCPUs (Intel Xeon).", "r²SCAN+rVV10 relaxation of a slab, 5 runs (32 to 64 atoms): 27 to 102 s each on 16 vCPUs (AMD EPYC).", "r²SCAN+rVV10 relaxation of a metal's crystal and slab, 2 runs (16 atoms): 55 to 81 s each on 16 vCPUs (AMD EPYC, Intel Xeon)."]}